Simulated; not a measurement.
{"formula": "ZnTe", "space_group": "F-43m", "property": "a dopant's or impurity's charge states, levels and formation energy", "of": {"defect": "Ir on Zn's site"}, "series": ["Guests on Zn's site in ZnTe (F-43m)", "Ir on Zn's site in different crystals"], "results": {"r²SCAN+rVV10": {"method": {"name": "r²SCAN+rVV10 supercell at one k-point, searched from several starting structures in PBEsol, corrected for its size, and set against HSE06's band edges, with the energies of the states that are stable or nearly so from a larger supercell of 128 atoms", "program": "VASP 6.6.1 for the supercells and the alignment of the band edges, and our DFT code for the host's permittivities, gap in HSE06 and competing phases, with our own scripts for the search, the relaxations and the size correction", "known_error": "As it's run here, against 33 measured levels of 4d and 5d metals on a site (21 in Si or Ge), this method was 0.18 eV off on average, or 14% of the gap (35% at worst), and mostly too high, where guessing mid-gap is 26% off. Any that it didn't find in the gap (5) count as at its edge. That passed our mark. The tests of the method as it's run here weren't blind: the calculation, and our rules for which values count, were refined after results on those cases had been seen, though nothing was fitted to them. Formation energies were checked only for 8 interstitial 3d metals in Si, and were 0.43 eV (16%) from measured ones on average, and mostly too low.", "formation_energies": "They are VASP's, all raised by 0.08 eV, which is our DFT code's difference from it on single points at a charge of 0, each with its own elements. That is because VASP's PAW files here are lighter."}, "values": {"host_band_gap_in_HSE06_eV": 2.32, "stable_charges": [2, 1, 0, -1, -2], "transition_levels": [{"charges": "+2/+1", "above_valence_band_eV": 0.17, "below_conduction_band_eV": 2.15}, {"charges": "+1/0", "above_valence_band_eV": 0.45, "below_conduction_band_eV": 1.87}, {"charges": "0/-1", "above_valence_band_eV": 1.35, "below_conduction_band_eV": 0.97}, {"charges": "-1/-2", "above_valence_band_eV": 2.25, "below_conduction_band_eV": 0.07}], "formation_energy_with_fermi_level_at_valence_band_top_eV": {"+2": 1.78, "+1": 1.96, "0": 2.41, "-1": 3.76, "-2": 6.01, "-3": 8.95}, "formation_energy_with_fermi_level_in_mid_gap_eV": 2.41, "growth_for_these_energies": {"favours_the_defect": "most", "chemical_potentials_from_elements_at_0_K_eV": {"Ir": 0.0, "Zn": -0.56}, "in_equilibrium_with": ["elemental Ir", "solid IrTe₂ from the Materials Project"]}, "unpaired_electrons": {"+2": 1, "+1": null, "0": null, "-1": 2, "-2": 1}}, "bader_charges": {"method": "Bader's partition of r²SCAN+rVV10's density in our DFT code, on VASP's structures and spins, in units of e. They are usually much smaller than formal charges.", "by_the_cell's_charge": {"+2": {"guest": -0.23, "atom_that_it_replaces": 0.6, "nearest_neighbours": [{"element": "Te", "count": 4, "mean_charge": -0.23, "in_the_perfect_crystal": -0.6}]}, "+1": {"guest": -0.28, "atom_that_it_replaces": 0.6, "nearest_neighbours": [{"element": "Te", "count": 4, "mean_charge": -0.28, "in_the_perfect_crystal": -0.6}]}, "0": {"guest": -0.19, "atom_that_it_replaces": 0.6, "nearest_neighbours": [{"element": "Te", "count": 4, "mean_charge": -0.39, "in_the_perfect_crystal": -0.6}]}, "−1": {"guest": -0.36, "atom_that_it_replaces": 0.6, "nearest_neighbours": [{"element": "Te", "count": 4, "mean_charge": -0.41, "in_the_perfect_crystal": -0.6}]}, "−2": {"guest": -0.59, "atom_that_it_replaces": 0.6, "nearest_neighbours": [{"element": "Te", "count": 4, "mean_charge": -0.4, "in_the_perfect_crystal": -0.6}]}}}, "second_code": {"method": "Our DFT code repeated the stable states in r²SCAN+rVV10 as single points on VASP's structures and spins, with its own PAW files and its own energies of the elements. It then searched each for a lower electronic state, with the spin free and the atoms held. The structures, the band edges, any change in a larger supercell and any hydrogen-like estimate are taken from the first calculation, so those aren't checked.", "levels_above_valence_band": {"(+2/+1)": {"VASP_eV": 0.17, "dft_eV": 0.19, "difference_as_percent_of_the_gap": 0.7}, "(+1/0)": {"VASP_eV": 0.45, "dft_eV": 0.45, "difference_as_percent_of_the_gap": -0.3}, "(0/−1)": {"VASP_eV": 1.35, "dft_eV": 1.36, "difference_as_percent_of_the_gap": 0.3}, "(−1/−2)": {"VASP_eV": 2.25, "dft_eV": 2.27, "difference_as_percent_of_the_gap": 0.8}}, "formation_energy_from_the_elements_in_mid_gap": {"VASP_eV": 2.89, "dft_eV": 2.96, "difference_as_percent": 2.7}, "search_by_charge": {"+2": "It found no state more than 0.05 eV lower.", "+1": "It found no state more than 0.05 eV lower.", "0": "It found no state more than 0.05 eV lower.", "−1": "It found no state more than 0.05 eV lower.", "−2": "It found no state more than 0.05 eV lower."}}, "g0w0": {"method": "Our DFT code ran G₀W₀ from r²SCAN, without spin–orbit coupling, on the host's own cell, with a k-mesh of 4×4×4, and on the defect's closed shells, with the supercell's 54 sites and one k-point. A closed shell's quasiparticle gives the level with the atoms held, and our own code corrects that for the cell's size, taking its charge as a point. VASP's energy of the relaxation that follows is added where an electron leaves, and subtracted where one arrives. A level that takes several electrons at once is the mean of its steps. These levels weren't converged in the cell's size or checked against measurements, and a d or f level can depend strongly on the functional from which G₀W₀ starts.", "host's_gap_eV": 2.53, "levels": {"(+2/+1)": {"r²SCAN+rVV10's_level_as_percent_of_HSE06's_gap": 7, "doubt": "Our DFT code warned of this quasiparticle, or it mixes several of r²SCAN's orbitals.", "G₀W₀'s_level_above_its_valence_band_eV": 0.32, "as_percent_of_its_gap": 13, "steps": [{"from_charge": 1, "to_charge": 2, "G₀W₀'s_level_with_the_atoms_held_eV": -0.09, "r²SCAN+rVV10's_relaxation_energy_eV": 0.27, "change_in_a_larger_supercell_eV": 0.13}]}}}}, "HSE06": {"method": {"name": "HSE06 supercell at one k-point, with the atoms relaxed from where r²SCAN+rVV10 left them after a search in PBEsol, and corrected for its size, with r²SCAN+rVV10's changes of energy in a larger supercell of 128 atoms", "program": "Our DFT code, after the semilocal runs in VASP 6.6.1, with our own scripts for the search, the relaxations and the size correction", "known_error": "As it's run here, against 33 measured levels of 4d and 5d metals on a site (21 in Si or Ge), this method was 0.12 eV off on average, or 10% of the gap (32% at worst), and mostly too high, where guessing mid-gap is 26% off. Any that it didn't find in the gap (6) count as at its edge. That passed our mark. The tests of the method as it's run here weren't blind: the calculation, and our rules for which values count, were refined after results on those cases had been seen, though nothing was fitted to them."}, "values": {"host_band_gap_eV": 2.32, "stable_charges": [1, 0, -1], "transition_levels": [{"charges": "+1/0", "above_valence_band_eV": 0.31, "below_conduction_band_eV": 2.01}, {"charges": "0/-1", "above_valence_band_eV": 1.33, "below_conduction_band_eV": 0.99}], "capture_of_a_carrier": {"charge_before": -1, "captures": "hole", "zero_phonon_line_eV": 1.33, "relaxation_energy_eV": 0.37, "mean_phonon_energy_meV": 14, "huang_rhys_factor": 26.5, "classical_barrier_to_nonradiative_capture_eV": 0.63, "emission_peak_if_radiative_eV": 0.97, "emission_width_at_300_K_eV": 0.33}}}, "DD-RSH-CAM": {"method": {"name": "DD-RSH-CAM supercell at one k-point, with the atoms relaxed from where r²SCAN+rVV10 left them after a search in PBEsol, and corrected for its size, with r²SCAN+rVV10's changes of energy in a larger supercell of 128 atoms", "program": "Our DFT code, after the semilocal runs in VASP 6.6.1, with our own scripts for the search, the relaxations and the size correction", "known_error": "As it's run here, against 31 measured levels of 4d and 5d metals on a site (21 in Si or Ge), this method was 0.17 eV off on average, or 13% of the gap (32% at worst), and mostly too high, where guessing mid-gap is 25% off. Any that it didn't find in the gap (6) count as at its edge. That passed our mark. It gave no value for 2 more. The tests of the method as it's run here weren't blind: the calculation, and our rules for which values count, were refined after results on those cases had been seen, though nothing was fitted to them."}, "values": {"host_band_gap_eV": 2.81, "stable_charges": [2, 1, 0, -1, -2], "transition_levels": [{"charges": "+2/+1", "above_valence_band_eV": 0.06, "below_conduction_band_eV": 2.75}, {"charges": "+1/0", "above_valence_band_eV": 0.35, "below_conduction_band_eV": 2.46}, {"charges": "0/-1", "above_valence_band_eV": 1.55, "below_conduction_band_eV": 1.26}, {"charges": "-1/-2", "above_valence_band_eV": 2.69, "below_conduction_band_eV": 0.12}], "capture_of_a_carrier": {"charge_before": -1, "captures": "hole", "zero_phonon_line_eV": 1.55, "relaxation_energy_eV": 0.38, "mean_phonon_energy_meV": 14, "huang_rhys_factor": 27.6, "classical_barrier_to_nonradiative_capture_eV": 0.9, "emission_peak_if_radiative_eV": 1.17, "emission_width_at_300_K_eV": 0.33}}}}, "formation_energy_from_the_elements_in_mid_gap": {"about": "The guest comes from its element at 0 K, and any atom that it replaces returns to its own, so no compound limits their chemical potentials. The Fermi level is in the middle of HSE06's gap, and each method has its own lowest charge there. The elements have r²SCAN's structures and magnetic orders in each method, but for weak moments and moves worth under 0.05 eV, and any change that r²SCAN found in a larger supercell is added in each. Unless it's noted otherwise, the r²SCAN and rev-vdW-DF2 values are VASP's, shifted by our DFT code's difference from it on single points in r²SCAN. The HSE06 value comes from the same code and supercells as its levels, with no dispersion forces. The rev-vdW-DF2 value comes from single points in VASP on r²SCAN's structures and spins, at each charge within 0.5 eV of the lowest in r²SCAN. HSE06's and rev-vdW-DF2's formation energies haven't been checked against measurements. HSE06's value rests on elemental Ir, and a hybrid is poorly suited to a metal with partly filled d bands.", "r²SCAN+rVV10": {"program": "VASP, shifted towards our DFT code", "charge": 0, "energy_eV": 2.96}, "HSE06": {"program": "our DFT code", "charge": 0, "energy_eV": 2.72, "by_charge_with_fermi_level_at_valence_band_top_eV": {"+1": 2.41, "0": 2.72, "−1": 4.05}}, "rev-vdW-DF2": {"program": "VASP, shifted towards our DFT code", "charge": 0, "energy_eV": 3.1}, "agreement": {"on_the_sign": "they agree", "spread_eV": 0.38, "spread_as_percent_of_the_mean_size": 13}}, "explaining_quantities": {"about": "These are for the first supercell, and the charges that came out stable, except those whose energy is only an estimate. Each functional relaxes from the last one's structure, and stops once it's predicted to gain under 8 meV more (16 in r²SCAN, after its first step), so distances may be a few hundredths of an Å off its own minimum, or still the last one's. One k-point can split bonds that should be equal, by as much as 6% for a soft centre in a narrow gap, and so a splitting of that size doesn't show a real distortion. A guest's move off its site may be false too. Orbitals are Kohn–Sham ones at the supercell's one k-point, which misses the band edges, and count from that functional's own valence-band top with no correction for the cell's charge, so they aren't transition levels. The nearest atoms needn't all be bonded.", "host_band_edges_on_r²SCAN+rVV10's_structure_with_the_mean_potentials_aligned": {"r²SCAN+rVV10": {"valence_band_top_eV": 0.0, "conduction_band_bottom_eV": 1.84}, "HSE06": {"valence_band_top_eV": -0.28, "conduction_band_bottom_eV": 2.05}}, "host_static_permittivity_in_r²SCAN_principal_values": [10.3, 10.3, 10.3], "r²SCAN+rVV10": {"moments_and_shares": "within VASP's atomic spheres", "nearest_atoms_of_the_replaced_atom_Å": {"Te": [2.63, 2.63, 2.64, 2.64]}, "by_charge": {"+2": {"nearest_atoms_Å": {"Te": [2.57, 2.58, 2.58, 2.58]}, "guest_off_its_site_Å": 0.0, "largest_move_of_a_host_atom_Å": 0.11, "the_cell's_moment_μB": 1, "moment_on_the_guest_μB": 0.51, "highest_filled_orbital": {"eV": -0.26, "percent_on_the_guest": 32}, "lowest_empty_orbital": {"eV": 0.28, "percent_on_the_guest": 44}}, "+1": {"is_settled": false, "nearest_atoms_Å": {"Te": [2.57, 2.58, 2.59, 2.59]}, "guest_off_its_site_Å": 0.24, "largest_move_of_a_host_atom_Å": 0.24, "the_cell's_moment_μB": 0, "highest_filled_orbital": {"eV": -0.03, "percent_on_the_guest": 50}, "lowest_empty_orbital": {"eV": 0.68, "percent_on_the_guest": 52}}, "0": {"is_settled": false, "nearest_atoms_Å": {"Te": [2.63, 2.63, 2.64, 2.64]}, "guest_off_its_site_Å": 0.05, "largest_move_of_a_host_atom_Å": 0.02, "the_cell's_moment_μB": 3, "moment_on_the_guest_μB": 1.55, "highest_filled_orbital": {"eV": 0.4, "percent_on_the_guest": 34}, "lowest_empty_orbital": {"eV": 1.04, "percent_on_the_guest": 68}}, "-1": {"nearest_atoms_Å": {"Te": [2.59, 2.59, 2.65, 2.65]}, "guest_off_its_site_Å": 0.25, "largest_move_of_a_host_atom_Å": 0.15, "the_cell's_moment_μB": 2, "moment_on_the_guest_μB": 1.12, "highest_filled_orbital": {"eV": 0.72, "percent_on_the_guest": 46}, "lowest_empty_orbital": {"eV": 1.65, "percent_on_the_guest": 65}}, "-2": {"nearest_atoms_Å": {"Te": [2.56, 2.56, 2.59, 2.59]}, "guest_off_its_site_Å": 0.15, "largest_move_of_a_host_atom_Å": 0.16, "the_cell's_moment_μB": 1, "moment_on_the_guest_μB": 0.59, "highest_filled_orbital": {"eV": 1.58, "percent_on_the_guest": 65}, "lowest_empty_orbital": {"eV": 2.1, "percent_on_the_guest": 66}}}}, "HSE06": {"moments_and_shares": "Hirshfeld's and Voronoi's, in our DFT code", "nearest_atoms_of_the_replaced_atom_Å": {"Te": [2.63, 2.63, 2.64, 2.64]}, "by_charge": {"+1": {"nearest_atoms_Å": {"Te": [2.55, 2.56, 2.57, 2.57]}, "guest_off_its_site_Å": 0.28, "largest_move_of_a_host_atom_Å": 0.26, "the_cell's_moment_μB": 0, "highest_filled_orbital": {"eV": -0.21, "percent_on_the_guest": 28}, "lowest_empty_orbital": {"eV": 1.14, "percent_on_the_guest": 40}}, "0": {"nearest_atoms_Å": {"Te": [2.61, 2.61, 2.62, 2.62]}, "guest_off_its_site_Å": 0.04, "largest_move_of_a_host_atom_Å": 0.04, "the_cell's_moment_μB": 3, "moment_on_the_guest_μB": 1.72, "highest_filled_orbital": {"eV": 0.31, "percent_on_the_guest": 22}, "lowest_empty_orbital": {"eV": 1.62, "percent_on_the_guest": 51}}, "-1": {"nearest_atoms_Å": {"Te": [2.56, 2.56, 2.61, 2.61]}, "guest_off_its_site_Å": 0.26, "largest_move_of_a_host_atom_Å": 0.19, "the_cell's_moment_μB": 2, "moment_on_the_guest_μB": 1.24, "highest_filled_orbital": {"eV": 0.67, "percent_on_the_guest": 32}, "lowest_empty_orbital": {"eV": 2.27, "percent_on_the_guest": 48}}}}, "DD-RSH-CAM": {"moments_and_shares": "Hirshfeld's and Voronoi's, in our DFT code", "nearest_atoms_of_the_replaced_atom_Å": {"Te": [2.63, 2.63, 2.64, 2.64]}, "by_charge": {"+2": {"nearest_atoms_Å": {"Te": [2.54, 2.54, 2.54, 2.55]}, "guest_off_its_site_Å": 0.03, "largest_move_of_a_host_atom_Å": 0.14, "the_cell's_moment_μB": 1, "moment_on_the_guest_μB": 0.6, "highest_filled_orbital": {"eV": -0.28, "percent_on_the_guest": 4}, "lowest_empty_orbital": {"eV": 0.93, "percent_on_the_guest": 32}}, "+1": {"nearest_atoms_Å": {"Te": [2.55, 2.56, 2.56, 2.56]}, "guest_off_its_site_Å": 0.32, "largest_move_of_a_host_atom_Å": 0.3, "the_cell's_moment_μB": 0, "highest_filled_orbital": {"eV": -0.24, "percent_on_the_guest": 3}, "lowest_empty_orbital": {"eV": 1.45, "percent_on_the_guest": 40}}, "0": {"nearest_atoms_Å": {"Te": [2.61, 2.61, 2.62, 2.62]}, "guest_off_its_site_Å": 0.04, "largest_move_of_a_host_atom_Å": 0.04, "the_cell's_moment_μB": 3, "moment_on_the_guest_μB": 1.83, "highest_filled_orbital": {"eV": 0.25, "percent_on_the_guest": 17}, "lowest_empty_orbital": {"eV": 2.05, "percent_on_the_guest": 51}}, "-1": {"nearest_atoms_Å": {"Te": [2.56, 2.56, 2.62, 2.62]}, "guest_off_its_site_Å": 0.29, "largest_move_of_a_host_atom_Å": 0.2, "the_cell's_moment_μB": 2, "moment_on_the_guest_μB": 1.33, "highest_filled_orbital": {"eV": 0.62, "percent_on_the_guest": 28}, "lowest_empty_orbital": {"eV": 2.76, "percent_on_the_guest": 46}}, "-2": {"nearest_atoms_Å": {"Te": [2.54, 2.54, 2.57, 2.58]}, "guest_off_its_site_Å": 0.19, "largest_move_of_a_host_atom_Å": 0.19, "the_cell's_moment_μB": 1, "moment_on_the_guest_μB": 0.71, "highest_filled_orbital": {"eV": 1.69, "percent_on_the_guest": 47}, "lowest_empty_orbital": {"eV": 3.37, "percent_on_the_guest": 45}}}}}, "structure": {"host": {"relaxed_in": "r²SCAN+rVV10", "relaxed_by": "our DFT code", "cell": {"a": 6.081}, "sites": [["Zn", "4a", 0, 0, 0], ["Te", "4c", 0.25, 0.25, 0.25]], "starting_structure": "a measured one from the Crystallography Open Database"}, "defect_in_r²SCAN+rVV10": {"supercell_vectors_Å": [[9.122, 0.0, -9.122], [0.0, 9.122, -9.122], [9.122, 9.122, 0.0]], "the_16_nearest_atoms_from_the_guest_by_charge_Å": {"+2": [["Te", -1.53, 1.4, -1.53], ["Te", -1.5, -1.47, 1.5], ["Te", 1.5, -1.47, -1.5], ["Te", 1.53, 1.41, 1.53], ["Zn", 3.06, -3.03, 0.06], ["Zn", -3.06, -3.03, -0.05], ["Zn", 0.05, -3.03, 3.07], ["Zn", -0.05, -3.04, -3.06], ["Zn", -3.06, 3.04, 0.04], ["Zn", 0.04, 3.04, -3.07], ["Zn", 3.07, 3.05, -0.03], ["Zn", -0.03, 3.05, 3.07], ["Zn", 3.08, 0.09, -3.08], ["Zn", -3.08, 0.09, 3.09], ["Zn", -3.11, -0.07, -3.11], ["Zn", 3.11, -0.06, 3.11]], "+1, not settled": [["Te", -1.64, 1.1, -1.65], ["Te", 1.63, 1.13, 1.64], ["Te", -1.43, -1.63, 1.42], ["Te", 1.42, -1.63, -1.43], ["Zn", -3.06, 2.76, -0.02], ["Zn", 3.06, 2.78, 0.02], ["Zn", -0.02, 2.77, -3.07], ["Zn", 0.02, 2.78, 3.06], ["Zn", 3.04, -0.17, -3.05], ["Zn", -3.04, -0.17, 3.04], ["Zn", 3.02, -3.22, 0.03], ["Zn", 0.02, -3.22, 3.02], ["Zn", -3.02, -3.22, -0.03], ["Zn", -0.03, -3.22, -3.03], ["Zn", 3.16, -0.33, 3.16], ["Zn", -3.17, -0.34, -3.17]], "0, not settled": [["Te", -1.53, -1.49, 1.54], ["Te", 1.54, -1.49, -1.53], ["Te", 1.51, 1.55, 1.51], ["Te", -1.51, 1.55, -1.51], ["Zn", -3.05, -3.0, 0.0], ["Zn", 0.0, -3.0, -3.05], ["Zn", 0.01, -3.0, 3.05], ["Zn", 3.05, -3.0, 0.01], ["Zn", -3.04, 0.05, -3.04], ["Zn", 3.04, 0.05, 3.04], ["Zn", 3.05, 0.06, -3.04], ["Zn", -3.04, 0.06, 3.05], ["Zn", 0.01, 3.09, -3.03], ["Zn", -3.03, 3.09, 0.01], ["Zn", 3.04, 3.09, 0.0], ["Zn", 0.0, 3.09, 3.04]], "-1": [["Te", -1.62, 1.2, -1.62], ["Te", 1.61, 1.23, 1.62], ["Te", -1.46, -1.68, 1.43], ["Te", 1.43, -1.68, -1.46], ["Zn", 3.03, 2.76, 0.04], ["Zn", -3.05, 2.75, -0.07], ["Zn", -0.06, 2.75, -3.05], ["Zn", 0.04, 2.76, 3.04], ["Zn", 3.0, -0.27, -3.02], ["Zn", -3.02, -0.27, 3.0], ["Zn", 3.09, -0.28, 3.09], ["Zn", 2.99, -3.24, -0.05], ["Zn", -3.11, -0.29, -3.11], ["Zn", -0.05, -3.24, 2.99], ["Zn", -3.01, -3.24, 0.02], ["Zn", 0.02, -3.23, -3.01]], "-2": [["Te", 1.54, 1.34, 1.53], ["Te", -1.53, 1.34, -1.55], ["Te", -1.41, -1.64, 1.42], ["Te", 1.42, -1.63, -1.42], ["Zn", -3.01, 2.87, -0.08], ["Zn", 0.08, 2.87, 3.01], ["Zn", 3.02, 2.87, 0.06], ["Zn", -0.06, 2.87, -3.02], ["Zn", -2.96, -0.22, 2.96], ["Zn", 2.98, -0.22, -2.97], ["Zn", -3.02, -0.11, -3.03], ["Zn", 3.03, -0.11, 3.03], ["Zn", -2.99, -3.17, 0.06], ["Zn", 3.0, -3.16, -0.06], ["Zn", -0.05, -3.17, 3.0], ["Zn", 0.07, -3.17, -3.0]]}}}, "notes": {"on all the methods": ["Charges from +3 to −3 were calculated, in a supercell of 54 atoms whose images lie 12.9 Å apart. There, at one mean-value k-point, away from Γ, VASP relaxed 67 defect structures with PBEsol, and then, with r²SCAN+rVV10, the best at each charge that the defect held. A relaxation stops, often at its first step in the second functional, once it is predicted to gain under 4 meV more in the first or 8 meV in the second (16 after its first step), and that gain is counted. One that runs out of steps may have up to 50 meV left. The size correction (after Kumagai and Oba) uses a static permittivity of 10.3. Of the structures in PBEsol, 40 began from random distortions, at charges of +3, +2, +1, 0, −1 and −2. Where PBEsol left other forms near the best there, the lowest few were relaxed in r²SCAN+rVV10 too. That stage found no clearly lower state that is counted.", "Only the nearest neighbours are listed, so longer bonds may be left out.", "Every value leaves out spin–orbit coupling, which in r²SCAN+rVV10 narrows the host's gap by 0.27 eV (15%). It is strong in the 5d shell of Ir, so any level or spin that involves that shell is less sure.", "The host was relaxed with its symmetry kept. On a coarser k-mesh that both codes took, VASP's gap with the supercell's PAW files differs from our DFT code's in HSE06 by −0.140 eV (−6.0%), and in DD-RSH-CAM by −0.109 eV (−3.9%). The conduction-band bottom is set by our DFT code's gap, so depths below it from VASP's cells would change by as much against VASP's own.", "DD-RSH-CAM's share of exact exchange comes from the electronic permittivity in r²SCAN, and wasn't made self-consistent. Fitted to the screening in the random-phase approximation on r²SCAN's bands, its inverse range is 1.19 Å⁻¹.", "The search can still miss a lower structure. In 91 settled defects of a random sample, twelve further random starting structures at each charge that they held lowered the least energy at some Fermi level by over 0.1 eV in 11, in r²SCAN's first supercell. The median of those falls was 0.4 eV (17% of the gap), and the largest 1.9 eV. Counting unstable charges too, 27 of 424 states fell by over 0.1 eV. This record's values include no such further random structures.", "To scale any error here, 0.1 eV is 4.3% of this crystal's gap in HSE06. The tests and other runs of ours that the methods' notes cite mostly used earlier builds of the programs."], "on r²SCAN+rVV10": ["Aligned by the mean electrostatic potential, HSE06's valence-band top lies 0.28 eV below r²SCAN+rVV10's, and its conduction-band bottom 0.21 eV above r²SCAN+rVV10's, whose gap is 1.84 eV with the supercell's settings. Unless it is said below, a deep level stays put while those edges move, so its depth changes by that edge's shift.", "With r²SCAN+rVV10, VASP also relaxed the states that are stable or nearly so in a larger supercell, of 128 atoms whose images lie 17.2 Å apart, and corrected them likewise. That changed their energies by +0.04 eV at +2, +0.17 eV at +1, −0.01 eV at 0, +0.08 eV at −1 and +0.06 eV at −2. The results include those changes, while the structures and the relaxation that follows a capture are the first cell's. Any other charge takes the change of the nearest one that was repeated. Counting from the valence-band top, the first cell alone gave (+2/+1) at 0.04 eV; (+1/0) at 0.62 eV; (0/−1) at 1.26 eV; (−1/−2) at 2.27 eV. A still larger cell might move (+2/+1) and (+1/0) by up to as much again, either way.", "At a charge of +1, it has 4 Te at 2.58 Å, where Zn had 4 Te at 2.63 Å. At a charge of 0, with three unpaired electrons and 70% of the atoms' spin on one Ir, it has 4 Te at 2.64 Å, where Zn had 4 Te at 2.63 Å. At a charge of +2, with one unpaired electron and 68% of the atoms' spin on one Ir, it has 4 Te at 2.58 Å, where Zn had 4 Te at 2.63 Å. At a charge of −1, with two unpaired electrons and 75% of the atoms' spin on one Ir, it has 4 Te at 2.59 to 2.65 Å, where Zn had 4 Te at 2.63 Å, and lies 0.3 Å off the site. At a charge of −2, with one unpaired electron and 76% of the atoms' spin on one Ir, it has 4 Te at 2.56 to 2.59 Å, where Zn had 4 Te at 2.63 Å.", "Of that relaxation, 0.05 eV is the correction for the cell's size, mostly for the ions' polarisation beyond it. The motion and its forces are only those within the cell. By the forces that set off that motion, the phonons' mean energy is 14 meV, and so the Huang–Rhys factor is 22. That makes the band 0.15 eV wide at half its height in the cold, and 0.30 eV at 300 K. The two states' parabolas cross 0.91 eV up, which is the classical barrier to capture without light. Any error in HSE06's gap passes into these energies. Stiff modes rule the phonons' mean energy, so the Huang–Rhys factor is a lower bound. This isn't the light of a transition within Ir's own d or f shells, which wasn't calculated. In our tests of an earlier version of this method in GaN, emission peaks were 0.15 to 0.9 eV too low, or 4 to 26% of its gap.", "Where Ir has a partly filled d or f shell, its levels are less sure, since r²SCAN misplaces such a shell. The spin isn't settled, since in the first supercell, with two unpaired electrons the charge of +1 lies only about 0.03 eV higher than with none; and with one unpaired electron the charge of 0 lies only about 0.11 eV higher than with three. That near the valence-band top, and at so high a charge, (+2/+1) may not lie in the gap at all, given the error of the correction for the cell's size. That near the conduction-band bottom, and at so high a charge, (−1/−2) may not lie in the gap at all, given the error of the correction for the cell's size.", "These numbers aren't settled, and are only for information. With the Fermi level at the valence-band top, the formation energy came out at 2.24 eV at a charge of +3.", "At a charge of −3, where it isn't stable, the last carriers may be the band's own, which only so small a cell holds near the defect. The level (+2/+1) lies inside r²SCAN's own valence band, and would leave the gap if it moved with that edge to HSE06's. The level (−1/−2) lies inside r²SCAN's own conduction band, and would leave the gap if it moved with that edge to HSE06's.", "The chemical potentials rest on energies at 0 K in r²SCAN+rVV10, by our DFT code, of the elements, the host and any competing phases, each relaxed within its symmetry and searched for lower magnetic states in small cells. Those phases were picked from lists of known and predicted crystals by earlier calculations and learned potentials' estimates, so one may have been missed. Unmeasured cells that seem to be only the host with a little of the guest weren't counted."], "on HSE06": ["Our DFT code then relaxed the perfect cell and nine of the defect's structures in HSE06, on the same lattice but without dispersion forces. The perfect cell's atoms hardly moved. The valence-band top is the perfect cell's highest level, moved by HSE06's step from its k-point to the true top, and the gap of 2.3 eV is HSE06's by our DFT code.", "At each structure's end our DFT code searched for a lower electronic state, with the net spin free. The atoms were held in that search, so it can miss a state that is lower only once they have moved. For the states that count it found none more than 0.03 eV lower.", "With r²SCAN+rVV10, VASP also relaxed the states that are stable or nearly so in a larger supercell, of 128 atoms whose images lie 17.2 Å apart, and corrected them likewise. That changed their energies by +0.04 eV at +2, +0.17 eV at +1, −0.01 eV at 0, +0.08 eV at −1 and +0.06 eV at −2. HSE06 wasn't run in that cell, and its energies at those charges are given the same changes. A still larger cell might move a level by up to as much again, either way. Any other charge takes the change of the nearest one that was repeated.", "As the Fermi level rises through the gap, the defect's charge goes from +1 to 0, then −1. (+1/0) lies 0.31 eV above the valence-band top and 2.01 eV below the conduction-band bottom. (0/−1) lies 1.33 eV above the valence-band top and 0.99 eV below the conduction-band bottom.", "At a charge of +1, it has 4 Te at 2.56 Å, where Zn had 4 Te at 2.63 Å, and lies 0.3 Å off the site. At a charge of 0, with three unpaired electrons and 58% of the atoms' spin on one Ir, it has 4 Te at 2.61 Å, where Zn had 4 Te at 2.63 Å. At a charge of −1, with two unpaired electrons and 62% of the atoms' spin on one Ir, it has 4 Te at 2.56 to 2.61 Å, where Zn had 4 Te at 2.63 Å, and lies 0.3 Å off the site.", "The defect's own relaxation in HSE06 gained 0.03 eV at +3, 0.02 eV at +2, 0.02 eV at +1, 0.01 eV at 0, 0.01 eV at −1, 0.01 eV at −2 and 0.01 eV at −3.", "At a charge of −1 the defect can capture a hole from the valence-band top, which frees 1.33 eV. The atoms then move, by 6.5 amu^½ Å in mass-weighted distance, and give 0.37 eV to phonons, so the emission peaks at 0.97 eV. Of that relaxation, 0.05 eV is the correction for the cell's size, mostly for the ions' polarisation beyond it. The motion and its forces are only those within the cell. By the forces that set off that motion, the phonons' mean energy is 14 meV, and so the Huang–Rhys factor is 26. That makes the band 0.17 eV wide at half its height in the cold, and 0.33 eV at 300 K. The two states' parabolas cross 0.63 eV up, which is the classical barrier to capture without light. Any error in HSE06's gap passes into these energies. Stiff modes rule the phonons' mean energy, so the Huang–Rhys factor is a lower bound. This isn't the light of a transition within Ir's own d or f shells, which wasn't calculated. This hybrid's light, as it's calculated here, wasn't checked against measurement.", "Where Ir has a partly filled d or f shell, its levels are less sure, since its starting structures and spins come from semilocal functionals, and a hybrid too can misplace such a shell."], "on DD-RSH-CAM": ["Our DFT code then relaxed the perfect cell and nine of the defect's structures in DD-RSH-CAM, on the same lattice but without dispersion forces. The perfect cell's atoms hardly moved. The valence-band top is the perfect cell's highest level, moved by DD-RSH-CAM's step from its k-point to the true top, and the gap of 2.8 eV is DD-RSH-CAM's by our DFT code. DD-RSH-CAM's share of exact exchange falls from 100% at short range to 13% at long range, which is the inverse of the crystal's electronic permittivity, and is half way between at 0.4 Å.", "At each structure's end our DFT code searched for a lower electronic state, with the net spin free. The atoms were held in that search, so it can miss a state that is lower only once they have moved. For the states that count it found none more than 0.03 eV lower.", "With r²SCAN+rVV10, VASP also relaxed the states that are stable or nearly so in a larger supercell, of 128 atoms whose images lie 17.2 Å apart, and corrected them likewise. That changed their energies by +0.04 eV at +2, +0.17 eV at +1, −0.01 eV at 0, +0.08 eV at −1 and +0.06 eV at −2. DD-RSH-CAM wasn't run in that cell, and its energies at those charges are given the same changes. A still larger cell might move a level by up to as much again, either way. Any other charge takes the change of the nearest one that was repeated.", "As the Fermi level rises through the gap, the defect's charge goes from +2 to +1, then 0, then −1, then −2. (+2/+1) lies 0.06 eV above the valence-band top and 2.75 eV below the conduction-band bottom. (+1/0) lies 0.35 eV above the valence-band top and 2.46 eV below the conduction-band bottom. (0/−1) lies 1.55 eV above the valence-band top and 1.26 eV below the conduction-band bottom. (−1/−2) lies 2.69 eV above the valence-band top and 0.12 eV below the conduction-band bottom.", "That puts (+2/+1) 2.15 eV, (+1/0) 1.87 eV, (0/−1) 0.97 eV and (−1/−2) 0.07 eV below HSE06's conduction-band bottom.", "At a charge of +1, it has 4 Te at 2.56 Å, where Zn had 4 Te at 2.63 Å, and lies 0.3 Å off the site. At a charge of +2, with one unpaired electron and 58% of the atoms' spin on one Ir, it has 4 Te at 2.54 Å, where Zn had 4 Te at 2.63 Å. At a charge of 0, with three unpaired electrons and 61% of the atoms' spin on one Ir, it has 4 Te at 2.62 Å, where Zn had 4 Te at 2.63 Å. At a charge of −1, with two unpaired electrons and 66% of the atoms' spin on one Ir, it has 4 Te at 2.56 to 2.62 Å, where Zn had 4 Te at 2.63 Å, and lies 0.3 Å off the site. At a charge of −2, with one unpaired electron and 70% of the atoms' spin on one Ir, it has 4 Te at 2.54 to 2.58 Å, where Zn had 4 Te at 2.63 Å.", "The defect's own relaxation in DD-RSH-CAM gained 0.05 eV at +3, 0.04 eV at +2, 0.06 eV at +1, 0.01 eV at 0, 0.01 eV at −1, 0.01 eV at −2 and 0.01 eV at −3.", "At a charge of −1 the defect can capture a hole from the valence-band top, which frees 1.55 eV. The atoms then move, by 7.0 amu^½ Å in mass-weighted distance, and give 0.38 eV to phonons, so the emission peaks at 1.17 eV. Of that relaxation, 0.05 eV is the correction for the cell's size, mostly for the ions' polarisation beyond it. The motion and its forces are only those within the cell. By the forces that set off that motion, the phonons' mean energy is 14 meV, and so the Huang–Rhys factor is 28. That makes the band 0.17 eV wide at half its height in the cold, and 0.33 eV at 300 K. The two states' parabolas cross 0.90 eV up, which is the classical barrier to capture without light. Any error in DD-RSH-CAM's gap passes into these energies. Stiff modes rule the phonons' mean energy, so the Huang–Rhys factor is a lower bound. This isn't the light of a transition within Ir's own d or f shells, which wasn't calculated. This hybrid's light, as it's calculated here, wasn't checked against measurement.", "Where Ir has a partly filled d or f shell, its levels are less sure, since its starting structures and spins come from semilocal functionals, and a hybrid too can misplace such a shell. That near the valence-band top, and at so high a charge, (+2/+1) may not lie in the gap at all, given the error of the correction for the cell's size. That near the conduction-band bottom, and at so high a charge, (−1/−2) may not lie in the gap at all, given the error of the correction for the cell's size."]}, "run_times": ["HSE06 single point, with a search for lower states, in our DFT code (54 atoms): 16 s on one H200.", "HSE06 relaxation, with a search for lower states, in our DFT code (54 atoms): 15 s on one H200.", "HSE06 band edges of the host in our DFT code (2 atoms): 9 s on 16 vCPUs (AMD EPYC).", "HSE06 relaxation, with a search for lower states, in our DFT code, 9 runs (54 atoms): 571 to 1,314 s each on 8 vCPUs (AMD EPYC, Intel Xeon).", "DD-RSH-CAM single point, with a search for lower states, in our DFT code (54 atoms): 28 s on one H100.", "DD-RSH-CAM relaxation, with a search for lower states, in our DFT code (54 atoms): 15 s on one H200.", "DD-RSH-CAM band edges of the host in our DFT code (2 atoms): 7 s on 16 vCPUs (AMD EPYC).", "DD-RSH-CAM relaxation, with a search for lower states, in our DFT code, 9 runs (54 atoms): 509 to 2,042 s each on 8 vCPUs (AMD EPYC, Intel Xeon).", "HSE06 single point, with a search for lower states, in our DFT code (54 atoms): 612 s on 8 vCPUs (Intel Xeon).", "DD-RSH-CAM single point, with a search for lower states, in our DFT code (54 atoms): 766 s on 8 vCPUs (Intel Xeon).", "HSE06 single point of a reference in our DFT code, 2 runs (1 to 2 atoms): 16 to 24 s each on 8 vCPUs (AMD EPYC).", "r²SCAN+rVV10 single point, with a search for lower states, in our DFT code, 6 runs (54 atoms): 69 to 500 s each on 8 vCPUs (AMD EPYC, Intel Xeon).", "r²SCAN+rVV10 single point of a reference in our DFT code, 2 runs (1 to 2 atoms): 5 to 10 s each on 8 vCPUs (AMD EPYC, Intel Xeon).", "G₀W₀ of the host in our DFT code (2 atoms): 13 s on 16 vCPUs (Intel Xeon).", "G₀W₀ of a doped supercell in our DFT code (54 atoms): 136 s on 16 vCPUs (AMD EPYC)."]}